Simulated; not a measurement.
{"property": "capture of carriers at a defect's level", "host": "monoclinic HfO₂", "formula": "HfO2", "space_group": "P2_1/c", "defect": "Ba on a site of Hf next to Ta on a site of Hf", "symbol": "Ba_Hf–Ta_Hf", "level": "(+2/+1)", "series": ["Capture at the levels of Ba_Hf–Ta_Hf in monoclinic HfO₂", "Capture at the (+2/+1) level of Ba_Hf in monoclinic HfO₂, alone and with a neighbouring defect", "Capture at the (+2/+1) level of Ta_Hf in monoclinic HfO₂, alone and with a neighbouring defect"], "method": "Every value is calculated by DFT, and not measured, in our plane-wave PAW DFT code. Each is under its method's name: the screened hybrid HSE06; DD-r²SCAN, which is r²SCAN with a share of 1/ε∞ = 0.22 of unscreened exact exchange; the middle-range hybrid HISS; or plain r²SCAN, whose gap is too narrow. The cell has 144 sites, on r²SCAN's lattice, with one mean-value k-point and smooth cutoffs centred on 510 eV (HSE06 and HISS) and 540 eV (DD-r²SCAN and r²SCAN). Each charge's start came from a search of many sites, shapes and spins in r²SCAN and HSE06, on an earlier build. HSE06 relaxed those starts. To find two states that a downhill path joins, one charge's structure is then given the other charge and relaxed. Each method relaxed both states at those spins, and followed each along the line through the minima, with closed shells kept unpolarised. Lower electronic states were searched for at both minima's structures, and not at the other points. The points take a looser SCF tolerance than the default, which moved a test's energy by under 0.2 meV. Where the carrier leaves its orbital on the defect, the difference of the two curves is extended as a straight line. Levels have Kumagai and Oba's correction (Phys. Rev. B 89, 195205), and count from that method's own band edges. The ions beyond the cell are added, as a second vibration that a point charge displaces, to the relaxation energies, Huang–Rhys factors, light, barriers and cross-sections. Cross-sections follow Alkauskas, Yan and Van de Walle (Phys. Rev. B 90, 075202), on each method's anharmonic curves. All take HSE06's electron–phonon coupling with the bands within 26 meV of the edge, uncorrected for the cell's charge, and a point charge's Sommerfeld factor at HSE06's harmonic mean mass. That analysis is by our own code. There is no spin–orbit coupling, dispersion term, vibrational entropy or narrowing of the gap by vibrations.", "lab_check": {"result": "This kind missed most of the marks that were set before it was compared with measurements. Only its levels passed. The figures are HSE06's, mostly for Si, Ge and GaN, and no gate oxide or silicon nitride was checked.", "levels": "Passed in HSE06 and DD-r²SCAN, and missed in the other two. 55 of 57 were found, and missed by 0.13 eV on average (10% of the gap), and by up to 0.67. DD-r²SCAN's missed by 0.13, HISS's by 0.18 and r²SCAN's by 0.28. Differences within a host missed by 0.14 eV, which is 90% of their mean size, though those over 0.2 eV had the right sign in 93% of pairs. The only three in oxides (Ga₂O₃ and ZnO) were all about 0.4 eV too shallow (34 to 71% of their depth). HSE06's gaps of GaN and AlN are 8% too narrow, and the other hybrids' 5 to 16% too wide. Oxides' gaps may be further off.", "relaxation_energies": "Missed. 20 were too large by 0.17 eV on average (53% of the measured mean), as an offset and not a factor, and the other hybrids' were larger still. In GaN about 0.07 eV of that comes from how the measured ones are defined. Changes within a host were good to 28%, and those over 0.1 eV had the right sign in 96% of pairs. Ten phonon energies were 37% too low, largely as they leave out the ions beyond the cell.", "light": "Missed. All 16 energies were too low, by 0.45 eV on average (17%; DD-r²SCAN's missed by 12% and HISS's by 11%) and by up to 1.3 in ZnO, though changes over 0.2 eV within a host all had the right sign. Ten widths in GaN were within 11% on average, but their order was unreliable.", "cross_sections": "Missed badly. 30 of 44 got a value. The 16 that release under three times their relaxation energy were off by a median factor of 10, and by up to 10⁵. The other 14 were off by a median factor of about 6,000, and by up to 10¹⁰ or more, nearly all too low, as were all 7 at attractive centres.", "barriers": "Missed. The cross-sections' own had a value for only 11, which missed by 0.02 eV on average, or as much as their size. Of the 16 classical barriers on the curves, 8 were under 0.1 eV, and the rest were 0.12 to 2.3 eV. So a high barrier or a small cross-section here doesn't show that the real capture is slow."}, "known_error": "A random sample, of 69 levels of 25 defects, was repeated in HSE06 in a cell about twice as large, at one k-point. In gaps over 2 eV the levels moved by 0.3% of the gap on average, the relaxation energies by 1.5% of their mean and the barriers by 5% of theirs. In narrower gaps those were 1.3%, 7% and 27%, the last mostly in a few cases. Cross-sections typically moved under twofold, but at worst by over 10⁵ (in Ge). By the later, fuller set of those repeats, about one in nine distances between the minima, and one in seven Huang–Rhys factors, moved by 10% or more. Searching 26 crossings in all coordinates changed their barriers by about 20% of their mean, and lowered 5 by over 0.1 eV. In a small cell, VASP's HSE06 repeated 172 sums of the two relaxation energies to 0.3% of their mean in the wider gaps, and to 0.5% in the narrower. In one more it ended in another electronic state, and was 55% higher. A barrier that rests on an extended curve is rough. Searching 61 defects again, with three times the random moves, found a lower state at 7 of their 183 stable charges (4%).", "definitions": "Q is the mass-weighted distance along the straight line from the higher charge's minimum (x = 0) to the lower's (x = 1). A charge's relaxation energy is its energy at the other's structure above its own minimum. Its phonon energy is from the cell's curvature along Q about that minimum, and its Huang–Rhys factor counts the phonons in its relaxation. A barrier on the curves is the least classical energy at which the two states meet, with the carrier at its band's edge. Tunnelling or a crossing off the line can make a real activation energy far lower, and a repulsive centre's field adds to it. Marcus's is (released − λ)²/4λ, for the mean relaxation energy λ, where the two are within twofold. A capture is inverted if it releases more than the final charge's relaxation energy. Light's energies are vertical ones, between the level and that band's edge. They're given where they lie in the gap and both charges keep the carrier on the defect, and don't show that it glows. A width is at half height, for a Gaussian. It takes one vibration along the line for all those in the cell, and so is narrower than they would give wherever soft and stiff ones both take part. A cross-section is for direct capture by many phonons alone, into one final structure, and is the coefficient over √(3kT/m), with the density-of-states mass. It leaves out capture through excited or hydrogen-like states, other vibrations, Auger capture and light, so a real one can be far larger. The carrier is taken to be in its band, though many oxides trap holes by themselves. A host's atom between the sites, with an empty site beside it, has sometimes just swung aside by about 1 Å, with its bonds whole. A small v is a vacancy.", "notes_with_values_in_HSE06_unless_they_name_another_method": ["In this host HSE06 traps a hole with no defect, about 0.11 eV from its band's edge. So a defect binds one only by as much as its level is deeper than that.", "Some of these results are doubtful; see the notes after them."], "band_gap_eV": {"HSE06": 5.72, "DD-r²SCAN": 6.58, "HISS": 6.58, "r²SCAN": 4.59}, "level_above_valence_band_eV": {"HSE06": 0.54, "DD-r²SCAN": 1.0, "HISS": 1.01, "r²SCAN": -0.08}, "distance_between_the_minima_u½Å": {"HSE06": 3.54, "DD-r²SCAN": 3.67, "HISS": 3.74, "r²SCAN": 3.08}, "longest_move_of_an_atom_Å": {"HSE06": 0.21, "DD-r²SCAN": 0.21, "HISS": 0.21, "r²SCAN": 0.17}, "part_of_each_relaxation_energy_from_ions_beyond_the_cell_eV": 0.28, "states": [{"charge": 2, "net_spin_μB": 1, "structure_in_HSE06": "One O lies between the sites, with 1 O at 1.45 Å, 3 Hf at 2.08 to 2.82 Å and 1 Ba at 2.71 Å. One Ta lies on a 7-fold site of Hf, with 7 O at 1.85 to 2.24 Å. A 3-fold site of O is empty, 1.13 Å from the O, 1.59 Å from the Ba and 3.99 Å from the Ta.", "relaxation_is_a_rough_one_from_an_extended_curve_in": "HSE06, DD-r²SCAN and r²SCAN", "relaxation_energy_eV": {"HSE06": 1.06, "DD-r²SCAN": 1.22, "HISS": 1.32, "r²SCAN": 0.93}, "phonon_energy_meV": {"HSE06": 25, "DD-r²SCAN": 25, "HISS": 26, "r²SCAN": 20}, "Huang_Rhys_factor": {"HSE06": 34.0, "DD-r²SCAN": 41.0, "HISS": 44.0, "r²SCAN": 35.0}}, {"charge": 1, "net_spin_μB": 0, "structure_in_HSE06": "One O lies between the sites, with 1 O at 1.45 Å, 3 Hf at 2.09 to 2.81 Å and 1 Ba at 2.68 Å. One Ba lies 0.56 Å from a 7-fold site of Hf, with 8 O at 2.38 to 3.05 Å. One Ta lies on a 7-fold site of Hf, with 7 O at 1.85 to 2.24 Å. A 3-fold site of O is empty, 1.17 Å from the O, 1.54 Å from the Ba and 4.00 Å from the Ta.", "relaxation_energy_eV": {"HSE06": 1.52, "DD-r²SCAN": 1.55, "HISS": 1.6, "r²SCAN": 1.17}, "phonon_energy_meV": {"HSE06": 29, "DD-r²SCAN": 29, "HISS": 29, "r²SCAN": 28}, "Huang_Rhys_factor": {"HSE06": 46.0, "DD-r²SCAN": 47.0, "HISS": 49.0, "r²SCAN": 35.0}}], "electron_capture": {"reaction": "Ba_Hf–Ta_Hf(+2) + e⁻ → Ba_Hf–Ta_Hf(+1)", "centre": "attractive", "energy_released_eV": {"HSE06": 5.18, "DD-r²SCAN": 5.58, "HISS": 5.56, "r²SCAN": 4.66}, "barrier_rests_on_an_extended_curve_in": "HSE06 and r²SCAN", "Marcus's_barrier_eV": {"HSE06": "over 2.5", "DD-r²SCAN": "over 2.5", "HISS": "over 2.5", "r²SCAN": "over 2.5"}, "emitted_light_eV": {"HSE06": 3.66, "DD-r²SCAN": 4.03, "HISS": 3.96, "r²SCAN": 3.49}, "its_width_at_0_K_eV": {"HSE06": 0.59, "DD-r²SCAN": 0.58, "HISS": 0.58, "r²SCAN": 0.56}, "doubts_on_the_cross_section": "In HSE06 the capture releases over three times its relaxation energy, where one vibration gives far too little, and other routes usually take over. An attractive centre often captures much faster through its hydrogen-like states.", "direct_multiphonon_cross_section_at_300_K_cm²": {"HSE06": "under 1e-24", "DD-r²SCAN": "under 1e-24", "HISS": "under 1e-24", "r²SCAN": "under 1e-24"}, "in_HSE06": {"coupling_eV_per_u½Å": 0.011, "coupling_taken_at": "Ba_Hf–Ta_Hf(+2)", "Sommerfeld_factor_at_300_K": 21.0}}, "hole_capture": {"reaction": "Ba_Hf–Ta_Hf(+1) + h⁺ → Ba_Hf–Ta_Hf(+2)", "centre": "repulsive", "energy_released_eV": {"HSE06": 0.54, "DD-r²SCAN": 1.0, "HISS": 1.01, "r²SCAN": -0.08}, "barrier_rests_on_an_extended_curve_in": "HSE06, DD-r²SCAN and r²SCAN", "barrier_on_the_curves_eV": {"HSE06": 0.08, "DD-r²SCAN": 0.01, "HISS": 0.03}, "Marcus's_barrier_eV": {"HSE06": 0.11, "DD-r²SCAN": 0.03, "HISS": 0.03, "r²SCAN": 0.3}, "absorbed_light_that_frees_the_carrier_eV": {"HSE06": 2.06, "DD-r²SCAN": 2.55, "HISS": 2.62, "r²SCAN": 1.1}, "direct_multiphonon_cross_section_at_300_K_cm²": {"HSE06": 1.3e-17, "DD-r²SCAN": 1.6e-16, "HISS": 1.1e-16, "r²SCAN": 2.3e-21}, "its_range_among_the_hybrids_in_decades": 1.1, "in_HSE06": {"coupling_eV_per_u½Å": 0.059, "coupling_taken_at": "Ba_Hf–Ta_Hf(+2)", "Sommerfeld_factor_at_300_K": 0.0014, "coefficient_at_300_K_cm³_per_s": 8.5e-11, "cross_section_cm²": {"150 K": 6.8e-19, "450 K": 5.3e-17}, "its_activation_energy_near_300_K_eV": 0.1}}, "agreement_between_methods": {"the_level_lies": {"in the gap's lower half": "HSE06, DD-r²SCAN and HISS", "outside the gap": "r²SCAN"}, "the_lower_barrier_on_the_curves_is": {"the hole's": "HSE06, DD-r²SCAN, HISS and r²SCAN"}, "the_electron's_capture_is": {"inverted": "HSE06, DD-r²SCAN, HISS and r²SCAN"}, "the_hole's_capture_is": {"not inverted": "HSE06, DD-r²SCAN, HISS and r²SCAN"}, "range_of_λ_among_the_hybrids_as_percent_of_its_mean": 13}, "atoms_in_HSE06": {"orbital_that_takes_the_carrier": "By Löwdin's projections at x = 0.5 and one k-point, which can make like atoms differ, it has 50% on O12 (mostly p) and 25% on O10 (mostly p), and 12% on the half of the atoms that is furthest from the defect.", "bonds_and_near_distances_that_change_most_Å_from_+2_to_+1": ["O10–O12 2.13 → 2.37", "O12–Hf6 2.141 → 1.993", "Hf3–O12 2.319 → 2.180", "Hf4–O13 2.165 → 2.290", "Hf5–O10 2.177 → 2.081", "O10–Ba1 2.466 → 2.385", "O11–Ba1 3.294 → 3.375"], "columns": "atom | place at x = 0, in Å from the defect's middle | move to x = 1, in Å | moments at x = 0 and 1, in μB | Bader charges likewise", "nearest_atoms": ["O1 | 0.82 -1.31 0.56 | 0.02 -0.01 0.01 | 0.00 0.00 | -0.77 -0.77", "Ba1 | -1.57 -0.33 -0.24 | 0.06 0.02 0.04 | 0.02 0.00 | 1.60 1.59", "Ta1 | 0.97 2.69 -0.52 | -0.01 0.01 -0.01 | 0.00 0.00 | 3.08 3.07", "O2 | 2.11 -1.32 1.23 | 0.02 -0.01 0.01 | 0.00 0.00 | -0.73 -0.73", "O3 | -0.64 1.80 -0.79 | -0.02 0.03 0.00 | 0.00 0.00 | -1.26 -1.26", "O4 | -0.14 4.16 0.15 | 0.01 0.01 -0.01 | 0.00 0.00 | -1.31 -1.31", "O5 | 1.56 1.26 0.86 | -0.02 -0.01 0.00 | 0.00 0.00 | -1.38 -1.38", "O6 | 0.31 3.28 -2.40 | -0.01 -0.01 -0.01 | 0.00 0.00 | -1.33 -1.33", "O7 | 2.51 3.73 -1.45 | -0.01 0.00 -0.01 | 0.00 0.00 | -1.38 -1.38", "Hf1 | 0.97 -2.88 -0.80 | 0.02 0.00 0.00 | 0.00 0.00 | 2.74 2.73", "O8 | 2.08 3.68 1.11 | 0.00 -0.01 -0.01 | 0.00 0.00 | -1.39 -1.39", "O9 | 2.00 1.10 -1.70 | -0.01 0.00 0.00 | 0.00 0.00 | -1.40 -1.40", "O11 | -0.91 -3.51 -0.75 | 0.05 -0.05 -0.01 | 0.00 0.00 | -1.37 -1.37", "Hf3 | -4.27 -2.65 -0.40 | 0.03 0.06 -0.12 | 0.00 0.00 | 2.77 2.77", "Hf4 | -3.71 -0.28 -3.20 | -0.04 -0.12 0.08 | 0.00 0.00 | 2.78 2.77", "Hf5 | -1.63 -3.02 -2.76 | 0.01 0.02 0.01 | 0.01 0.00 | 2.76 2.76", "O13 | -2.61 1.17 -4.38 | -0.01 -0.01 0.02 | 0.00 0.00 | -1.40 -1.40", "Hf6 | -6.70 -3.06 -2.71 | 0.05 0.06 0.01 | 0.02 0.00 | 2.77 2.77"]}, "curves_in_HSE06": {"columns": "x | Q in u½Å | the cell's energy in eV above its own minimum, of Ba_Hf–Ta_Hf(+2) | of Ba_Hf–Ta_Hf(+1). Brackets mark a point that the curve leaves out, as one charge's electrons are changing their state there or before it, and a dash one that wasn't obtained.", "points": ["-1.56 | -5.50 | 2.609 | (7.661)", "-1.16 | -4.11 | 1.411 | 5.652", "-0.78 | -2.75 | 0.612 | 3.853", "-0.40 | -1.41 | 0.155 | 2.392", "0.00 | 0.00 | 0.000 | 1.232", "0.25 | 0.88 | 0.057 | 0.697", "0.50 | 1.77 | 0.216 | 0.312", "0.75 | 2.65 | 0.448 | 0.079", "1.00 | 3.54 | (0.652) | 0.000", "1.33 | 4.72 | (0.828) | 0.144", "1.68 | 5.94 | (1.275) | 0.607", "2.03 | 7.16 | – | 1.410", "2.38 | 8.42 | – | 2.612"]}, "host_crystal": {"primitive_cell_Å": ["5.1136 0.0000 -0.0068", "0.0000 5.1816 0.0000", "-0.8647 0.0000 5.2237"], "supercell_matrix": [[-1, 2, -1], [1, 2, 1], [2, -1, -1]], "nearest_image_Å": 12.4, "means_over_directions_in_r²SCAN": {"optical_permittivity": 4.55, "static_permittivity": 17.6, "mean_longitudinal_optical_phonon_meV": 83}, "masses_of_one_band_and_valley_in_HSE06": {"electron": {"density_of_states": 1.6, "harmonic_mean": 1.3}, "hole": {"density_of_states": 3.1, "harmonic_mean": 2.7}}}, "notes_on_the_results": {"notes_with_values_in_HSE06_unless_they_name_another_method": ["In r²SCAN the level lies outside the gap, so one of the two charges would give up its carrier to a band.", "With no defect, this host traps two holes in HSE06 as an O–O bond, and this level is little deeper than that, if at all. "]}, "run_times": ["HSE06 relaxation and search for lower electronic states in our DFT code, 3 runs (144 atoms): 33 to 50 s each on one H100.", "HSE06 in our DFT code: both charges' relaxations, the points of both curves, and the searches for lower electronic states (144 atoms): 247 s on one H100.", "HSE06 relaxation of the perfect supercell, and band edges in the primitive cell, in our DFT code (144 atoms): 19 s on one H200.", "HSE06 electron–phonon couplings with the band edges in our DFT code (144 atoms): 129 s on one H100.", "DD-r²SCAN in our DFT code: both charges' relaxations, the points of both curves, and the searches for lower electronic states (144 atoms): 369 s on one H100.", "DD-r²SCAN relaxation of the perfect supercell, and band edges in the primitive cell, in our DFT code (144 atoms): 17 s on one H200.", "HISS in our DFT code: both charges' relaxations, the points of both curves, and the searches for lower electronic states (144 atoms): 424 s on one H100.", "HISS relaxation of the perfect supercell, and band edges in the primitive cell, in our DFT code (144 atoms): 49 s on one H200.", "r²SCAN in our DFT code: both charges' relaxations, the points of both curves, and the searches for lower electronic states (144 atoms): 1,153 s on 32 vCPUs (Intel Xeon 6975P-C).", "r²SCAN relaxation of the perfect supercell, and band edges in the primitive cell, in our DFT code (144 atoms): 20 s on 32 vCPUs (AMD EPYC)."]}